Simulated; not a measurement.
{"formula": "ScZnSi", "space_group": "P6_3/mmc", "property": "relaxed structure and formation energy", "method": {"name": "r²SCAN", "program": "dft", "known_error": "On alloys and other crystals with few anions or none in our tests, it missed measured formation enthalpies by 0.05 eV per atom and volumes by 1.5% on average. Its competing phases and elements may have used any of our builds. Put on one zero, their energies agreed within 0.13 meV per atom in nine of ten, but about one magnetic run in fifty ended in another state."}, "notes": ["A learned potential took the relaxation's first steps, and DFT finished it. No distortion of lower symmetry was looked for, except any that an order of spins or orbitals brings, so the crystal may be unstable against one.", "The hull is built from a list of measured and predicted phases of these elements, in the same method. Most of those were relaxed by a learned potential and then loosely by DFT, which in a few left the potential's cell as it was.", "In our tests the cohesive energies of 22 transition metals missed by 0.4 eV per atom on average, and a compound carries its elements' errors in proportion.", "The states at the Fermi level are averaged over about 0.1 eV.", "A label such as Sc1 counts that element's sites, in the structure's order.", "The formation energy is relative to hcp Sc (ferromagnetic in r²SCAN, unlike the real metal; the moments lower that metal by about 40 meV per Sc atom), hcp Zn and diamond Si."], "values": {"formation_energy_eV_per_atom": -0.588, "energy_above_hull_meV_per_atom": 12, "cohesive_energy_eV_per_atom": 3.98, "band_gap_eV": 0.0, "states_at_fermi_level_per_eV_per_atom": 0.18, "unenhanced_sommerfeld_coefficient_mJ_per_K2_per_mol_of_atoms": 0.43, "density_g_per_cm3": 4.53, "volume_Å3_per_atom": 16.93, "magnetic_order": "none", "dimensions_of_bonding": 3, "is_polar": false, "nearest_neighbours_Å": {"Zn–Si": 2.38, "Sc–Zn": 2.78, "Sc–Si": 2.86}, "neighbours": {"Sc1": "6 Si at 2.86 Å, 6 Zn at 3.13 Å and 2 Sc at 3.57 Å", "Sc2": "6 Zn at 2.78 Å, 6 Si at 3.03 Å and 2 Sc at 3.57 Å", "Zn": "3 Si at 2.38 Å, 6 Sc (3 at 2.78 and 3 at 3.13 Å) and 1 Zn at 2.99 Å", "Si": "3 Zn at 2.38 Å and 6 Sc (3 at 2.86 and 3 at 3.03 Å)"}, "shortest_distances_of_other_pairs_Å": {"Si–Si": 3.85}, "lowest_mixture_of_other_formulas": [{"formula": "Sc3Zn4Si2", "space_group": "P-62m", "share_of_atoms": 0.75, "formation_energy_eV_per_atom": -0.606, "structure_is_by_analogy": true}, {"formula": "ScSi", "space_group": "Cmcm", "share_of_atoms": 0.167, "formation_energy_eV_per_atom": -0.87, "structure_is_from": "the Materials Project"}, {"formula": "Si", "share_of_atoms": 0.083}], "energy_above_that_mixture_meV_per_atom": 12}, "structure": {"cell": {"a": 4.054, "c": 14.274}, "sites": [["Sc", "2a", 0, 0, 0], ["Sc", "2b", 0, 0, 0.25], ["Zn", "4f", "1/3", "2/3", 0.1454], ["Si", "4f", "1/3", "2/3", 0.615]], "relaxed_in": "r²SCAN", "before_relaxation": {"source": "a calculated one from the Alexandria database", "space_group": "P6_3/mmc", "cell": {"a": 4.091, "c": 14.165}, "sites": [["Sc", "2a", 0, 0, 0], ["Sc", "2b", 0, 0, 0.25], ["Zn", "4f", "1/3", "2/3", 0.1443], ["Si", "4f", "1/3", "2/3", 0.6145]]}}, "notes_on_the_results": {"notes": ["Another structure of this formula, one from Alexandria in space group Pnma, lies 1 meV per atom above the crystal, which counts as a tie, and its volume is about 3% smaller.", "No lower state came from starting with parallel spins.", "Its electrons could fill whole bands, but these overlap the next by at least 1.22 eV."]}, "run_times": {"relaxation_and_ground_state": ["The learned potential PET-MAD, first guess at the structure, which DFT may not use (12 atoms): 13 s on 4 vCPUs (Intel Xeon).", "r²SCAN single point, 5 runs (12 atoms): from 11 s (243 k-points, spin-polarised, light settings) to 13 s (72 k-points, spin-polarised) on 4 vCPUs, summing to 59 s.", "r²SCAN relaxation (12 atoms, 243 k-points, 6 steps): 9 s on 16 vCPUs (AMD EPYC).", "r²SCAN single point with band energies (12 atoms, 300 k-points, bands at 108 k-points): 8 s on 16 vCPUs (AMD EPYC).", "Together these used 9.3 vCPU-minutes."]}}